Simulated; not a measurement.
{"formula": "MgHg2Cd2Se5", "space_group": "I-4m2", "property": "pair of antisites", "of": {"defect": "Cd and Mg on each other's sites", "charge": 0}, "method": {"name": "r²SCAN+rVV10 supercell, relaxed in a fixed cell", "program": "dft", "known_error": "It wasn't checked against measurement; in our tests larger cells changed it by up to 0.52 eV, and may change it by more where the two atoms aren't neighbours or leave their sites."}, "notes": ["Two nearby atoms of unlike elements, from among Cd, Hg and Mg, were exchanged in a supercell of 90 atoms that repeats every 12.9 Å, and all atoms were relaxed in the fixed cell.", "Only the neutral defect was calculated, though in a crystal with a gap a charged one may cost less.", "The values leave out spin–orbit coupling.", "The remaining notes are on the crystal's structure and ground state.", "Without spin–orbit coupling, a narrow gap in r²SCAN+rVV10 of a compound of Sb, Te, Hg or Tl can be too wide as well as too narrow."], "structure": {"cell": {"a": 4.307, "c": 30.334}, "sites": [["Mg", "2a", 0, 0, 0], ["Hg", "4e", 0, 0, 0.1987], ["Cd", "4e", 0, 0, 0.403], ["Se", "2c", 0, 0.5, 0.25], ["Se", "4f", 0, 0.5, 0.0463], ["Se", "4f", 0, 0.5, 0.6473]], "relaxed_in": "r²SCAN+rVV10", "starting_structure": "a calculated one, made by putting other elements into a structure from the Materials Project or the Crystallography Open Database and relaxing it with the learned potential PET-OMat"}, "values": {"energy_to_exchange_two_nearby_atoms_eV": 0.02}, "ground_state": {"method": "r²SCAN+rVV10", "program": "dft", "energy_above_hull_meV_per_atom": 19, "magnetic_order": "none"}, "notes_on_the_results": {"notes": ["The cheapest pair is Cd–Mg (4.23 Å), whose exchange takes 0.02 eV.", "The mean distance to the atoms that were nearest to each site goes from 2.64 to 2.57 Å with Mg on Cd's site (4 Se) and from 2.57 to 2.65 Å with Cd on Mg's site (4 Se).", "The crystal's gap in r²SCAN+rVV10 is 0.50 eV, and the swap leaves no level deep in it, and no free electrons or holes.", "A learned potential (PET-OMat) gave DFT its first guesses, and found no other low minimum by pushing the atoms around this pair, leaving aside any in which it goes back. Also relaxed: Cd–Hg (4.34 Å), 0.01 eV higher; Hg–Mg (6.03 Å), 0.05 eV higher."]}, "run_times": {"this_property": ["The learned potential PET-OMat, relaxations of a supercell with an antisite pair (90 atoms, 3 defect positions): 41 s on 16 vCPUs (AMD EPYC).", "r²SCAN+rVV10 relaxation in a fixed cell, 3 runs (90 atoms, 9 k-points, 4 steps): 1.8 to 2.4 min each on 16 vCPUs (AMD EPYC), summing to 6.5 min.", "r²SCAN+rVV10 relaxation in a fixed cell (90 atoms, 9 k-points, 4 steps): 8 s on one H100 GPU.", "r²SCAN+rVV10 single point, 8 runs (90 atoms): from 80 s (16 k-points) to 3.6 min (9 k-points, spin-polarised) on 16 vCPUs, summing to 19 min.", "r²SCAN+rVV10 single point (90 atoms, 9 k-points, spin-polarised): 8 s on one H100 GPU.", "r²SCAN+rVV10 single point (10 atoms, 81 k-points): 22 s on 4 vCPUs (Intel Xeon Platinum 8488C).", "Together these used 7.1 vCPU-hours and 17 s of an H100.", "Its runs, timed or not, include those on the perfect crystal."]}}